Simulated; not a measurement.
{"formula": "ZrNbGe", "space_group": "Pnma", "property": "Bader charges", "method": {"name": "r²SCAN, with Bader's analysis of the density", "program": "our DFT code", "known_error": "In our tests on over 100 crystals, our DFT code's and VASP's mean charges of an element differed by 0.01 e in the median, and by about 0.3 e at most, in perchlorates, where our DFT code's match a calculation with all the electrons."}, "notes": ["A Bader charge is not an oxidation state: in a salt it's usually smaller, and in an alloy it also counts how the atoms share the space.", "Our own script averages the atoms' charges, and gives any maximum of the density on a bond between two like atoms of a non-metal or metalloid to those atoms.", "Electrons between the atoms, as in an electride, count as an atom's unless the density has a maximum there."], "structure": {"cell": {"a": 7.061, "b": 3.669, "c": 8.615}, "sites": [["Zr", "4c", 0.05, 0.25, 0.1652], ["Nb", "4c", 0.1287, 0.25, 0.5575], ["Ge", "4c", 0.248, 0.25, 0.8585]], "relaxed_in": "r²SCAN", "starting_structure": "a calculated one, made by putting other elements into a structure from the Materials Project or the Crystallography Open Database and relaxing it with the learned potential PET-OMat"}, "values": {"mean_charges_e": {"Zr": 1.35, "Nb": 0.29, "Ge": -1.64}, "mean_basin_volumes_Å3": {"Zr": 15.6, "Nb": 18.2, "Ge": 21.9}}, "ground_state": {"method": "r²SCAN", "program": "our DFT code", "energy_above_hull_meV_per_atom": 14, "magnetic_order": "none"}, "notes_on_the_results": {"notes": ["The remaining notes are on the crystal's structure and ground state.", "The crystal lies 14 meV per atom above another structure of this formula, one built by analogy with a form of ZrVGe, in space group I4/mmm."]}, "run_times": {"this_property": ["Our DFT code, r²SCAN single point with Bader charges (12 atoms, 400 k-points): 15 s on 16 vCPUs (AMD EPYC)."]}}